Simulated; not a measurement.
{"series": "on several surfaces: AlBr₃ monomer binds at X–H and loses Br as HBr", "what_changes": "the surface", "about": "These values are gathered from the members' own records, and the series may have further members that aren't given here. A pair of members is compared in the methods that have both. The methods disagree on it if two put it in opposite orders, each by more than any stated margin, and it's otherwise too close to tell if one is within that margin. Signs are counted likewise. A percentage is null where the mean size is within the margin. Agreement between methods doesn't show that they're right.", "quantities": [{"quantity": "the barrier from the lowest earlier minimum on the surface to the saddle, in eV", "methods_and_checks": [{"for": ["hydroxylated monoclinic HfO₂(-111), with 2.3 terminal OH and 2.3 bridging OH per nm²"], "about": "Plane-wave PAW DFT on slabs in VASP 6.6.1, with no zero-point terms. A learned potential proposed the structures, r²SCAN+rVV10 converged them, and any other method is a single point on those. This sort of step missed our check against measurements. Against 4 measured apparent activation energies, of silanes with silica's OH and of water with Al–CH₃, with zero-point terms added, r²SCAN+rVV10 was off by 0.27 eV on average (31% of their mean size), and too low in 2. On the same structures the error was 0.26 eV (30%) in HSE06-D3(BJ), 0.28 eV (33%) in rev-vdW-DF2, 0.48 eV (56%) in RPBE. Of 5 differences over 0.3 eV between those cases, r²SCAN+rVV10 had the right sign in 3, and was off by 0.45 eV (55%) on average. One reference was measured in supercritical CO₂, and one is our slope through two measured rates. No barrier of a metal precursor, or on a nitride, was checked. As a rough test of energies, one molecule's ligand exchanges in r²SCAN+rVV10 released this share of a whole cycle's measured heat, which includes the film's condensation: 72% for Al₂O₃. These checks, and any counts of repeated searches, are from calculations in our DFT code, another code. On our DFT code's structures for 81 cases, VASP's barriers and energies differed from that code's by a mean 0.016 eV in r²SCAN+rVV10 (1.4% of their mean size), by 0.009 eV or less in HSE06-D3(BJ) and RPBE (under 1%), and by 0.031 eV in rev-vdW-DF2 (3%). In the 38 quickest of 64 cases that were repeated whole, r²SCAN+rVV10's values differed by a median 0.013 eV (1%). But three of those searches ended with another path or site, and had values up to fourfold, or 1.5 eV, apart. RPBE has no dispersion term, so can put a state that dispersion binds, as it does a large adsorbed molecule, far too high. The methods' agreement is therefore also counted without it."}, {"for": ["α-cristobalite SiO₂(101) with 4.9 single silanols per nm²", "β-Si₃N₄(0001) with 6.0 NH₂ and 6.0 NH per nm²"], "about": "Plane-wave PAW DFT on slabs in VASP 6.6.1, with no zero-point terms. A learned potential proposed the structures, r²SCAN+rVV10 converged them, and any other method is a single point on those. This sort of step missed our check against measurements. Against 4 measured apparent activation energies, of silanes with silica's OH and of water with Al–CH₃, with zero-point terms added, r²SCAN+rVV10 was off by 0.27 eV on average (31% of their mean size), and too low in 2. On the same structures the error was 0.26 eV (30%) in HSE06-D3(BJ), 0.28 eV (33%) in rev-vdW-DF2, 0.48 eV (56%) in RPBE. Of 5 differences over 0.3 eV between those cases, r²SCAN+rVV10 had the right sign in 3, and was off by 0.45 eV (55%) on average. One reference was measured in supercritical CO₂, and one is our slope through two measured rates. No barrier of a metal precursor, or on a nitride, was checked. As a rough test of energies, one molecule's ligand exchanges in r²SCAN+rVV10 released this share of a whole cycle's measured heat, which includes the film's condensation: 72% for Al₂O₃. These checks, and any counts of repeated searches, are from calculations in our DFT code, another code. On our DFT code's structures for 81 cases, VASP's barriers and energies differed from that code's by a mean 0.016 eV in r²SCAN+rVV10 (1.4% of their mean size), by 0.009 eV or less in HSE06-D3(BJ) and RPBE (under 1%), and by 0.031 eV in rev-vdW-DF2 (3%). In the 38 quickest of 64 cases that were repeated whole, r²SCAN+rVV10's values differed by a median 0.013 eV (1%). But three of those searches ended with another path or site, and had values up to fourfold, or 1.5 eV, apart. RPBE has no dispersion term, so can put a state that dispersion binds, as it does a large adsorbed molecule, far too high. The methods' agreement is therefore also counted without it. A value “on a cluster” is a hybrid's on the slab, corrected to the named method on a cluster that is cut from it, and so isn't independent of that hybrid's."}], "members": [{"member": "hydroxylated monoclinic HfO₂(-111), with 2.3 terminal OH and 2.3 bridging OH per nm²", "note": "Only a part of the step has a saddle."}, {"member": "α-cristobalite SiO₂(101) with 4.9 single silanols per nm²", "note": "Its own record lists a doubt.", "r²SCAN+rVV10": 0.63, "HSE06-D3(BJ)": 0.64, "rev-vdW-DF2": 0.59, "RPBE": 0.82, "ωB97M-V on a cluster": 0.69}, {"member": "β-Si₃N₄(0001) with 6.0 NH₂ and 6.0 NH per nm²", "note": "Its own record lists a doubt. Its saddle is very loose, or another motion's.", "r²SCAN+rVV10": 1.47, "HSE06-D3(BJ)": 1.47, "rev-vdW-DF2": 1.37, "RPBE": 1.52, "ωB97M-V on a cluster": 1.41}], "agreement": {"margin": 0.03, "all methods but RPBE and ωB97M-V on a cluster": {"on_each_member's_sign": {"agree": 2, "disagree": 0}, "on_each_pair's_order": {"agree": 1, "disagree": 0}}, "all methods": {"on_each_member's_sign": {"agree": 2, "disagree": 0}, "on_each_pair's_order": {"agree": 1, "disagree": 0}}, "HSE06-D3(BJ) against r²SCAN+rVV10": {"on_each_member's_sign": {"agree": 2, "disagree": 0}, "on_each_pair's_order": {"agree": 1, "disagree": 0}, "mean_difference": 0.005, "mean_absolute_difference_as_percent_of_the_mean_size": 0.5, "mean_absolute_difference_in_changes_between_members_as_percent_of_their_mean_size": 1.2}, "rev-vdW-DF2 against r²SCAN+rVV10": {"on_each_member's_sign": {"agree": 2, "disagree": 0}, "on_each_pair's_order": {"agree": 1, "disagree": 0}, "mean_difference": -0.07, "mean_absolute_difference_as_percent_of_the_mean_size": 6.7, "mean_absolute_difference_in_changes_between_members_as_percent_of_their_mean_size": 7.1}, "RPBE against r²SCAN+rVV10": {"on_each_member's_sign": {"agree": 2, "disagree": 0}, "on_each_pair's_order": {"agree": 1, "disagree": 0}, "mean_difference": 0.12, "mean_absolute_difference_as_percent_of_the_mean_size": 11.4, "mean_absolute_difference_in_changes_between_members_as_percent_of_their_mean_size": 16.7}, "ωB97M-V on a cluster against r²SCAN+rVV10": {"on_each_member's_sign": {"agree": 2, "disagree": 0}, "on_each_pair's_order": {"agree": 1, "disagree": 0}, "mean_difference": 0.0, "mean_absolute_difference_as_percent_of_the_mean_size": 5.7, "mean_absolute_difference_in_changes_between_members_as_percent_of_their_mean_size": 14.3}}}, {"quantity": "the largest rise on the whole way from the reactants to the products, any desorption included, in eV", "methods_and_checks": [{"for": ["hydroxylated monoclinic HfO₂(-111), with 2.3 terminal OH and 2.3 bridging OH per nm²"], "about": "Plane-wave PAW DFT on slabs in VASP 6.6.1, with no zero-point terms. A learned potential proposed the structures, r²SCAN+rVV10 converged them, and any other method is a single point on those. This sort of step missed our check against measurements. Against 4 measured apparent activation energies, of silanes with silica's OH and of water with Al–CH₃, with zero-point terms added, r²SCAN+rVV10 was off by 0.27 eV on average (31% of their mean size), and too low in 2. On the same structures the error was 0.26 eV (30%) in HSE06-D3(BJ), 0.28 eV (33%) in rev-vdW-DF2, 0.48 eV (56%) in RPBE. Of 5 differences over 0.3 eV between those cases, r²SCAN+rVV10 had the right sign in 3, and was off by 0.45 eV (55%) on average. One reference was measured in supercritical CO₂, and one is our slope through two measured rates. No barrier of a metal precursor, or on a nitride, was checked. As a rough test of energies, one molecule's ligand exchanges in r²SCAN+rVV10 released this share of a whole cycle's measured heat, which includes the film's condensation: 72% for Al₂O₃. These checks, and any counts of repeated searches, are from calculations in our DFT code, another code. On our DFT code's structures for 81 cases, VASP's barriers and energies differed from that code's by a mean 0.016 eV in r²SCAN+rVV10 (1.4% of their mean size), by 0.009 eV or less in HSE06-D3(BJ) and RPBE (under 1%), and by 0.031 eV in rev-vdW-DF2 (3%). In the 38 quickest of 64 cases that were repeated whole, r²SCAN+rVV10's values differed by a median 0.013 eV (1%). But three of those searches ended with another path or site, and had values up to fourfold, or 1.5 eV, apart. RPBE has no dispersion term, so can put a state that dispersion binds, as it does a large adsorbed molecule, far too high. The methods' agreement is therefore also counted without it."}, {"for": ["α-cristobalite SiO₂(101) with 4.9 single silanols per nm²", "β-Si₃N₄(0001) with 6.0 NH₂ and 6.0 NH per nm²"], "about": "Plane-wave PAW DFT on slabs in VASP 6.6.1, with no zero-point terms. A learned potential proposed the structures, r²SCAN+rVV10 converged them, and any other method is a single point on those. This sort of step missed our check against measurements. Against 4 measured apparent activation energies, of silanes with silica's OH and of water with Al–CH₃, with zero-point terms added, r²SCAN+rVV10 was off by 0.27 eV on average (31% of their mean size), and too low in 2. On the same structures the error was 0.26 eV (30%) in HSE06-D3(BJ), 0.28 eV (33%) in rev-vdW-DF2, 0.48 eV (56%) in RPBE. Of 5 differences over 0.3 eV between those cases, r²SCAN+rVV10 had the right sign in 3, and was off by 0.45 eV (55%) on average. One reference was measured in supercritical CO₂, and one is our slope through two measured rates. No barrier of a metal precursor, or on a nitride, was checked. As a rough test of energies, one molecule's ligand exchanges in r²SCAN+rVV10 released this share of a whole cycle's measured heat, which includes the film's condensation: 72% for Al₂O₃. These checks, and any counts of repeated searches, are from calculations in our DFT code, another code. On our DFT code's structures for 81 cases, VASP's barriers and energies differed from that code's by a mean 0.016 eV in r²SCAN+rVV10 (1.4% of their mean size), by 0.009 eV or less in HSE06-D3(BJ) and RPBE (under 1%), and by 0.031 eV in rev-vdW-DF2 (3%). In the 38 quickest of 64 cases that were repeated whole, r²SCAN+rVV10's values differed by a median 0.013 eV (1%). But three of those searches ended with another path or site, and had values up to fourfold, or 1.5 eV, apart. RPBE has no dispersion term, so can put a state that dispersion binds, as it does a large adsorbed molecule, far too high. The methods' agreement is therefore also counted without it. A value “on a cluster” is a hybrid's on the slab, corrected to the named method on a cluster that is cut from it, and so isn't independent of that hybrid's."}], "members": [{"member": "hydroxylated monoclinic HfO₂(-111), with 2.3 terminal OH and 2.3 bridging OH per nm²", "note": "Its own record lists a doubt.", "r²SCAN+rVV10": 1.25, "HSE06-D3(BJ)": 1.33, "rev-vdW-DF2": 1.13, "RPBE": 0.7}, {"member": "α-cristobalite SiO₂(101) with 4.9 single silanols per nm²", "note": "Its own record lists a doubt.", "r²SCAN+rVV10": 0.63, "HSE06-D3(BJ)": 0.64, "rev-vdW-DF2": 0.59, "RPBE": 0.82, "ωB97M-V on a cluster": 0.69}, {"member": "β-Si₃N₄(0001) with 6.0 NH₂ and 6.0 NH per nm²", "note": "Its own record lists a doubt.", "r²SCAN+rVV10": 1.82, "HSE06-D3(BJ)": 1.85, "rev-vdW-DF2": 1.69, "RPBE": 1.52, "ωB97M-V on a cluster": 1.74}], "agreement": {"margin": 0.03, "all methods but RPBE and ωB97M-V on a cluster": {"on_each_member's_sign": {"agree": 3, "disagree": 0}, "on_each_pair's_order": {"agree": 3, "disagree": 0}}, "all methods": {"on_each_member's_sign": {"agree": 3, "disagree": 0}, "on_each_pair's_order": {"agree": 2, "disagree": 1}}, "HSE06-D3(BJ) against r²SCAN+rVV10": {"on_each_member's_sign": {"agree": 3, "disagree": 0}, "on_each_pair's_order": {"agree": 3, "disagree": 0}, "mean_difference": 0.04, "mean_absolute_difference_as_percent_of_the_mean_size": 3.2, "mean_absolute_difference_in_changes_between_members_as_percent_of_their_mean_size": 5.9}, "rev-vdW-DF2 against r²SCAN+rVV10": {"on_each_member's_sign": {"agree": 3, "disagree": 0}, "on_each_pair's_order": {"agree": 3, "disagree": 0}, "mean_difference": -0.0967, "mean_absolute_difference_as_percent_of_the_mean_size": 7.8, "mean_absolute_difference_in_changes_between_members_as_percent_of_their_mean_size": 7.6}, "RPBE against r²SCAN+rVV10": {"on_each_member's_sign": {"agree": 3, "disagree": 0}, "on_each_pair's_order": {"agree": 2, "disagree": 1}, "mean_difference": -0.22, "mean_absolute_difference_as_percent_of_the_mean_size": 28.1, "mean_absolute_difference_in_changes_between_members_as_percent_of_their_mean_size": 62.2}, "ωB97M-V on a cluster against r²SCAN+rVV10": {"on_each_member's_sign": {"agree": 2, "disagree": 0}, "on_each_pair's_order": {"agree": 1, "disagree": 0}, "mean_difference": -0.01, "mean_absolute_difference_as_percent_of_the_mean_size": 5.7, "mean_absolute_difference_in_changes_between_members_as_percent_of_their_mean_size": 11.8}}}, {"quantity": "the saddle's energy from the gas, in eV", "methods_and_checks": [{"for": ["hydroxylated monoclinic HfO₂(-111), with 2.3 terminal OH and 2.3 bridging OH per nm²"], "about": "Plane-wave PAW DFT on slabs in VASP 6.6.1, with no zero-point terms. A learned potential proposed the structures, r²SCAN+rVV10 converged them, and any other method is a single point on those. This sort of step missed our check against measurements. Against 4 measured apparent activation energies, of silanes with silica's OH and of water with Al–CH₃, with zero-point terms added, r²SCAN+rVV10 was off by 0.27 eV on average (31% of their mean size), and too low in 2. On the same structures the error was 0.26 eV (30%) in HSE06-D3(BJ), 0.28 eV (33%) in rev-vdW-DF2, 0.48 eV (56%) in RPBE. Of 5 differences over 0.3 eV between those cases, r²SCAN+rVV10 had the right sign in 3, and was off by 0.45 eV (55%) on average. One reference was measured in supercritical CO₂, and one is our slope through two measured rates. No barrier of a metal precursor, or on a nitride, was checked. As a rough test of energies, one molecule's ligand exchanges in r²SCAN+rVV10 released this share of a whole cycle's measured heat, which includes the film's condensation: 72% for Al₂O₃. These checks, and any counts of repeated searches, are from calculations in our DFT code, another code. On our DFT code's structures for 81 cases, VASP's barriers and energies differed from that code's by a mean 0.016 eV in r²SCAN+rVV10 (1.4% of their mean size), by 0.009 eV or less in HSE06-D3(BJ) and RPBE (under 1%), and by 0.031 eV in rev-vdW-DF2 (3%). In the 38 quickest of 64 cases that were repeated whole, r²SCAN+rVV10's values differed by a median 0.013 eV (1%). But three of those searches ended with another path or site, and had values up to fourfold, or 1.5 eV, apart. RPBE has no dispersion term, so can put a state that dispersion binds, as it does a large adsorbed molecule, far too high. The methods' agreement is therefore also counted without it."}, {"for": ["α-cristobalite SiO₂(101) with 4.9 single silanols per nm²", "β-Si₃N₄(0001) with 6.0 NH₂ and 6.0 NH per nm²"], "about": "Plane-wave PAW DFT on slabs in VASP 6.6.1, with no zero-point terms. A learned potential proposed the structures, r²SCAN+rVV10 converged them, and any other method is a single point on those. This sort of step missed our check against measurements. Against 4 measured apparent activation energies, of silanes with silica's OH and of water with Al–CH₃, with zero-point terms added, r²SCAN+rVV10 was off by 0.27 eV on average (31% of their mean size), and too low in 2. On the same structures the error was 0.26 eV (30%) in HSE06-D3(BJ), 0.28 eV (33%) in rev-vdW-DF2, 0.48 eV (56%) in RPBE. Of 5 differences over 0.3 eV between those cases, r²SCAN+rVV10 had the right sign in 3, and was off by 0.45 eV (55%) on average. One reference was measured in supercritical CO₂, and one is our slope through two measured rates. No barrier of a metal precursor, or on a nitride, was checked. As a rough test of energies, one molecule's ligand exchanges in r²SCAN+rVV10 released this share of a whole cycle's measured heat, which includes the film's condensation: 72% for Al₂O₃. These checks, and any counts of repeated searches, are from calculations in our DFT code, another code. On our DFT code's structures for 81 cases, VASP's barriers and energies differed from that code's by a mean 0.016 eV in r²SCAN+rVV10 (1.4% of their mean size), by 0.009 eV or less in HSE06-D3(BJ) and RPBE (under 1%), and by 0.031 eV in rev-vdW-DF2 (3%). In the 38 quickest of 64 cases that were repeated whole, r²SCAN+rVV10's values differed by a median 0.013 eV (1%). But three of those searches ended with another path or site, and had values up to fourfold, or 1.5 eV, apart. RPBE has no dispersion term, so can put a state that dispersion binds, as it does a large adsorbed molecule, far too high. The methods' agreement is therefore also counted without it. A value “on a cluster” is a hybrid's on the slab, corrected to the named method on a cluster that is cut from it, and so isn't independent of that hybrid's."}], "members": [{"member": "hydroxylated monoclinic HfO₂(-111), with 2.3 terminal OH and 2.3 bridging OH per nm²", "note": "Only a part of the step has a saddle."}, {"member": "α-cristobalite SiO₂(101) with 4.9 single silanols per nm²", "note": "Its own record lists a doubt.", "r²SCAN+rVV10": -1.07, "HSE06-D3(BJ)": -1.15, "rev-vdW-DF2": -0.93, "RPBE": 0.08, "ωB97M-V on a cluster": -1.11}, {"member": "β-Si₃N₄(0001) with 6.0 NH₂ and 6.0 NH per nm²", "note": "Its own record lists a doubt. Its saddle is very loose, or another motion's.", "r²SCAN+rVV10": -0.91, "HSE06-D3(BJ)": -1.12, "rev-vdW-DF2": -0.81, "RPBE": 0.33, "ωB97M-V on a cluster": -1.09}], "agreement": {"margin": 0.03, "all methods but RPBE and ωB97M-V on a cluster": {"on_each_member's_sign": {"agree": 2, "disagree": 0}, "on_each_pair's_order": {"agree": 0, "disagree": 0, "too_close_to_tell": 1}}, "all methods": {"on_each_member's_sign": {"agree": 0, "disagree": 2}, "on_each_pair's_order": {"agree": 0, "disagree": 0, "too_close_to_tell": 1}}, "HSE06-D3(BJ) against r²SCAN+rVV10": {"on_each_member's_sign": {"agree": 2, "disagree": 0}, "on_each_pair's_order": {"agree": 0, "disagree": 0, "too_close_to_tell": 1}, "mean_difference": -0.145, "mean_absolute_difference_as_percent_of_the_mean_size": 14.6, "mean_absolute_difference_in_changes_between_members_as_percent_of_their_mean_size": 81.3}, "rev-vdW-DF2 against r²SCAN+rVV10": {"on_each_member's_sign": {"agree": 2, "disagree": 0}, "on_each_pair's_order": {"agree": 1, "disagree": 0}, "mean_difference": 0.12, "mean_absolute_difference_as_percent_of_the_mean_size": 12.1, "mean_absolute_difference_in_changes_between_members_as_percent_of_their_mean_size": 25.0}, "RPBE against r²SCAN+rVV10": {"on_each_member's_sign": {"agree": 0, "disagree": 2}, "on_each_pair's_order": {"agree": 1, "disagree": 0}, "mean_difference": 1.2, "mean_absolute_difference_as_percent_of_the_mean_size": 120.7, "mean_absolute_difference_in_changes_between_members_as_percent_of_their_mean_size": 56.2}, "ωB97M-V on a cluster against r²SCAN+rVV10": {"on_each_member's_sign": {"agree": 2, "disagree": 0}, "on_each_pair's_order": {"agree": 0, "disagree": 0, "too_close_to_tell": 1}, "mean_difference": -0.11, "mean_absolute_difference_as_percent_of_the_mean_size": 11.1, "mean_absolute_difference_in_changes_between_members_as_percent_of_their_mean_size": 87.5}}}, {"quantity": "the adsorption energy, in eV", "methods_and_checks": [{"for": ["hydroxylated monoclinic HfO₂(-111), with 2.3 terminal OH and 2.3 bridging OH per nm²"], "about": "Plane-wave PAW DFT on slabs in VASP 6.6.1, with no zero-point terms. A learned potential proposed the structures, r²SCAN+rVV10 converged them, and any other method is a single point on those. This sort of step missed our check against measurements. Against 4 measured apparent activation energies, of silanes with silica's OH and of water with Al–CH₃, with zero-point terms added, r²SCAN+rVV10 was off by 0.27 eV on average (31% of their mean size), and too low in 2. On the same structures the error was 0.26 eV (30%) in HSE06-D3(BJ), 0.28 eV (33%) in rev-vdW-DF2, 0.48 eV (56%) in RPBE. Of 5 differences over 0.3 eV between those cases, r²SCAN+rVV10 had the right sign in 3, and was off by 0.45 eV (55%) on average. One reference was measured in supercritical CO₂, and one is our slope through two measured rates. No barrier of a metal precursor, or on a nitride, was checked. As a rough test of energies, one molecule's ligand exchanges in r²SCAN+rVV10 released this share of a whole cycle's measured heat, which includes the film's condensation: 72% for Al₂O₃. These checks, and any counts of repeated searches, are from calculations in our DFT code, another code. On our DFT code's structures for 81 cases, VASP's barriers and energies differed from that code's by a mean 0.016 eV in r²SCAN+rVV10 (1.4% of their mean size), by 0.009 eV or less in HSE06-D3(BJ) and RPBE (under 1%), and by 0.031 eV in rev-vdW-DF2 (3%). In the 38 quickest of 64 cases that were repeated whole, r²SCAN+rVV10's values differed by a median 0.013 eV (1%). But three of those searches ended with another path or site, and had values up to fourfold, or 1.5 eV, apart. RPBE has no dispersion term, so can put a state that dispersion binds, as it does a large adsorbed molecule, far too high. The methods' agreement is therefore also counted without it."}, {"for": ["α-cristobalite SiO₂(101) with 4.9 single silanols per nm²", "β-Si₃N₄(0001) with 6.0 NH₂ and 6.0 NH per nm²"], "about": "Plane-wave PAW DFT on slabs in VASP 6.6.1, with no zero-point terms. A learned potential proposed the structures, r²SCAN+rVV10 converged them, and any other method is a single point on those. This sort of step missed our check against measurements. Against 4 measured apparent activation energies, of silanes with silica's OH and of water with Al–CH₃, with zero-point terms added, r²SCAN+rVV10 was off by 0.27 eV on average (31% of their mean size), and too low in 2. On the same structures the error was 0.26 eV (30%) in HSE06-D3(BJ), 0.28 eV (33%) in rev-vdW-DF2, 0.48 eV (56%) in RPBE. Of 5 differences over 0.3 eV between those cases, r²SCAN+rVV10 had the right sign in 3, and was off by 0.45 eV (55%) on average. One reference was measured in supercritical CO₂, and one is our slope through two measured rates. No barrier of a metal precursor, or on a nitride, was checked. As a rough test of energies, one molecule's ligand exchanges in r²SCAN+rVV10 released this share of a whole cycle's measured heat, which includes the film's condensation: 72% for Al₂O₃. These checks, and any counts of repeated searches, are from calculations in our DFT code, another code. On our DFT code's structures for 81 cases, VASP's barriers and energies differed from that code's by a mean 0.016 eV in r²SCAN+rVV10 (1.4% of their mean size), by 0.009 eV or less in HSE06-D3(BJ) and RPBE (under 1%), and by 0.031 eV in rev-vdW-DF2 (3%). In the 38 quickest of 64 cases that were repeated whole, r²SCAN+rVV10's values differed by a median 0.013 eV (1%). But three of those searches ended with another path or site, and had values up to fourfold, or 1.5 eV, apart. RPBE has no dispersion term, so can put a state that dispersion binds, as it does a large adsorbed molecule, far too high. The methods' agreement is therefore also counted without it. A value “on a cluster” is a hybrid's on the slab, corrected to the named method on a cluster that is cut from it, and so isn't independent of that hybrid's."}], "members": [{"member": "hydroxylated monoclinic HfO₂(-111), with 2.3 terminal OH and 2.3 bridging OH per nm²", "note": "Its own record lists a doubt. Its adsorbed state lies past the path's highest saddle, and isn't the one in which the gas first binds.", "r²SCAN+rVV10": -3.32, "HSE06-D3(BJ)": -3.6, "rev-vdW-DF2": -2.91, "RPBE": -1.45}, {"member": "α-cristobalite SiO₂(101) with 4.9 single silanols per nm²", "note": "Its own record lists a doubt.", "r²SCAN+rVV10": -1.7, "HSE06-D3(BJ)": -1.79, "rev-vdW-DF2": -1.52, "RPBE": -0.74, "ωB97M-V on a cluster": -1.8}, {"member": "β-Si₃N₄(0001) with 6.0 NH₂ and 6.0 NH per nm²", "note": "Its own record lists a doubt.", "r²SCAN+rVV10": -2.38, "HSE06-D3(BJ)": -2.59, "rev-vdW-DF2": -2.19, "RPBE": -1.18, "ωB97M-V on a cluster": -2.5}], "agreement": {"margin": 0.03, "all methods but RPBE and ωB97M-V on a cluster": {"on_each_member's_sign": {"agree": 3, "disagree": 0}, "on_each_pair's_order": {"agree": 3, "disagree": 0}}, "all methods": {"on_each_member's_sign": {"agree": 3, "disagree": 0}, "on_each_pair's_order": {"agree": 3, "disagree": 0}}, "HSE06-D3(BJ) against r²SCAN+rVV10": {"on_each_member's_sign": {"agree": 3, "disagree": 0}, "on_each_pair's_order": {"agree": 3, "disagree": 0}, "mean_difference": -0.193, "mean_absolute_difference_as_percent_of_the_mean_size": 7.8, "mean_absolute_difference_in_changes_between_members_as_percent_of_their_mean_size": 11.7}, "rev-vdW-DF2 against r²SCAN+rVV10": {"on_each_member's_sign": {"agree": 3, "disagree": 0}, "on_each_pair's_order": {"agree": 3, "disagree": 0}, "mean_difference": 0.26, "mean_absolute_difference_as_percent_of_the_mean_size": 10.5, "mean_absolute_difference_in_changes_between_members_as_percent_of_their_mean_size": 14.2}, "RPBE against r²SCAN+rVV10": {"on_each_member's_sign": {"agree": 3, "disagree": 0}, "on_each_pair's_order": {"agree": 3, "disagree": 0}, "mean_difference": 1.34, "mean_absolute_difference_as_percent_of_the_mean_size": 54.5, "mean_absolute_difference_in_changes_between_members_as_percent_of_their_mean_size": 56.2}, "ωB97M-V on a cluster against r²SCAN+rVV10": {"on_each_member's_sign": {"agree": 2, "disagree": 0}, "on_each_pair's_order": {"agree": 1, "disagree": 0}, "mean_difference": -0.11, "mean_absolute_difference_as_percent_of_the_mean_size": 5.4, "mean_absolute_difference_in_changes_between_members_as_percent_of_their_mean_size": 2.9}}}, {"quantity": "the reaction energy, in eV", "methods_and_checks": [{"for": ["hydroxylated monoclinic HfO₂(-111), with 2.3 terminal OH and 2.3 bridging OH per nm²"], "about": "Plane-wave PAW DFT on slabs in VASP 6.6.1, with no zero-point terms. A learned potential proposed the structures, r²SCAN+rVV10 converged them, and any other method is a single point on those. This sort of step missed our check against measurements. Against 4 measured apparent activation energies, of silanes with silica's OH and of water with Al–CH₃, with zero-point terms added, r²SCAN+rVV10 was off by 0.27 eV on average (31% of their mean size), and too low in 2. On the same structures the error was 0.26 eV (30%) in HSE06-D3(BJ), 0.28 eV (33%) in rev-vdW-DF2, 0.48 eV (56%) in RPBE. Of 5 differences over 0.3 eV between those cases, r²SCAN+rVV10 had the right sign in 3, and was off by 0.45 eV (55%) on average. One reference was measured in supercritical CO₂, and one is our slope through two measured rates. No barrier of a metal precursor, or on a nitride, was checked. As a rough test of energies, one molecule's ligand exchanges in r²SCAN+rVV10 released this share of a whole cycle's measured heat, which includes the film's condensation: 72% for Al₂O₃. These checks, and any counts of repeated searches, are from calculations in our DFT code, another code. On our DFT code's structures for 81 cases, VASP's barriers and energies differed from that code's by a mean 0.016 eV in r²SCAN+rVV10 (1.4% of their mean size), by 0.009 eV or less in HSE06-D3(BJ) and RPBE (under 1%), and by 0.031 eV in rev-vdW-DF2 (3%). In the 38 quickest of 64 cases that were repeated whole, r²SCAN+rVV10's values differed by a median 0.013 eV (1%). But three of those searches ended with another path or site, and had values up to fourfold, or 1.5 eV, apart. RPBE has no dispersion term, so can put a state that dispersion binds, as it does a large adsorbed molecule, far too high. The methods' agreement is therefore also counted without it."}, {"for": ["α-cristobalite SiO₂(101) with 4.9 single silanols per nm²", "β-Si₃N₄(0001) with 6.0 NH₂ and 6.0 NH per nm²"], "about": "Plane-wave PAW DFT on slabs in VASP 6.6.1, with no zero-point terms. A learned potential proposed the structures, r²SCAN+rVV10 converged them, and any other method is a single point on those. This sort of step missed our check against measurements. Against 4 measured apparent activation energies, of silanes with silica's OH and of water with Al–CH₃, with zero-point terms added, r²SCAN+rVV10 was off by 0.27 eV on average (31% of their mean size), and too low in 2. On the same structures the error was 0.26 eV (30%) in HSE06-D3(BJ), 0.28 eV (33%) in rev-vdW-DF2, 0.48 eV (56%) in RPBE. Of 5 differences over 0.3 eV between those cases, r²SCAN+rVV10 had the right sign in 3, and was off by 0.45 eV (55%) on average. One reference was measured in supercritical CO₂, and one is our slope through two measured rates. No barrier of a metal precursor, or on a nitride, was checked. As a rough test of energies, one molecule's ligand exchanges in r²SCAN+rVV10 released this share of a whole cycle's measured heat, which includes the film's condensation: 72% for Al₂O₃. These checks, and any counts of repeated searches, are from calculations in our DFT code, another code. On our DFT code's structures for 81 cases, VASP's barriers and energies differed from that code's by a mean 0.016 eV in r²SCAN+rVV10 (1.4% of their mean size), by 0.009 eV or less in HSE06-D3(BJ) and RPBE (under 1%), and by 0.031 eV in rev-vdW-DF2 (3%). In the 38 quickest of 64 cases that were repeated whole, r²SCAN+rVV10's values differed by a median 0.013 eV (1%). But three of those searches ended with another path or site, and had values up to fourfold, or 1.5 eV, apart. RPBE has no dispersion term, so can put a state that dispersion binds, as it does a large adsorbed molecule, far too high. The methods' agreement is therefore also counted without it. A value “on a cluster” is a hybrid's on the slab, corrected to the named method on a cluster that is cut from it, and so isn't independent of that hybrid's."}], "members": [{"member": "hydroxylated monoclinic HfO₂(-111), with 2.3 terminal OH and 2.3 bridging OH per nm²", "note": "Its own record lists a doubt.", "r²SCAN+rVV10": -2.19, "HSE06-D3(BJ)": -2.33, "rev-vdW-DF2": -1.95, "RPBE": -1.21}, {"member": "α-cristobalite SiO₂(101) with 4.9 single silanols per nm²", "note": "Its own record lists a doubt.", "r²SCAN+rVV10": -1.3, "HSE06-D3(BJ)": -1.29, "rev-vdW-DF2": -1.16, "RPBE": -0.5, "ωB97M-V on a cluster": -1.39}, {"member": "β-Si₃N₄(0001) with 6.0 NH₂ and 6.0 NH per nm²", "note": "Its own record lists a doubt.", "r²SCAN+rVV10": -0.79, "HSE06-D3(BJ)": -1.06, "rev-vdW-DF2": -0.71, "RPBE": 0.14}], "agreement": {"margin": 0.03, "all methods but RPBE and ωB97M-V on a cluster": {"on_each_member's_sign": {"agree": 3, "disagree": 0}, "on_each_pair's_order": {"agree": 3, "disagree": 0}}, "all methods": {"on_each_member's_sign": {"agree": 2, "disagree": 1}, "on_each_pair's_order": {"agree": 3, "disagree": 0}}, "HSE06-D3(BJ) against r²SCAN+rVV10": {"on_each_member's_sign": {"agree": 3, "disagree": 0}, "on_each_pair's_order": {"agree": 3, "disagree": 0}, "mean_difference": -0.133, "mean_absolute_difference_as_percent_of_the_mean_size": 9.8, "mean_absolute_difference_in_changes_between_members_as_percent_of_their_mean_size": 20.0}, "rev-vdW-DF2 against r²SCAN+rVV10": {"on_each_member's_sign": {"agree": 3, "disagree": 0}, "on_each_pair's_order": {"agree": 3, "disagree": 0}, "mean_difference": 0.153, "mean_absolute_difference_as_percent_of_the_mean_size": 10.7, "mean_absolute_difference_in_changes_between_members_as_percent_of_their_mean_size": 11.4}, "RPBE against r²SCAN+rVV10": {"on_each_member's_sign": {"agree": 2, "disagree": 1}, "on_each_pair's_order": {"agree": 3, "disagree": 0}, "mean_difference": 0.903, "mean_absolute_difference_as_percent_of_the_mean_size": 63.3, "mean_absolute_difference_in_changes_between_members_as_percent_of_their_mean_size": 12.9}}}]}